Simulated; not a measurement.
{"series": "Ti on Ga in InGaZnO₄", "what_changes": "the dopant's concentration, and with it the shape of its ordered array", "about": "These values are gathered from the members' own records, and the series may have further members that aren't given here. A pair of members is compared in the methods that have both. The methods disagree on it if two put it in opposite orders, each by more than any stated margin, and it's otherwise too close to tell if one is within that margin. Signs are counted likewise. A percentage is null where the mean size is within the margin. Agreement between methods doesn't show that they're right.", "quantities": [{"quantity": "free electrons for each dopant, with holes negative", "methods_and_checks": ["Plane-wave PAW calculations in VASP 6.6.1 (our patched build) of ordered supercells with the undoped lattice, on r²SCAN's structures (with rVV10 in a layered host), with no spin–orbit coupling. Our own script unfolds their bands onto the host's."], "members": [{"member": "4% of the Ga sites (4.9×10²⁰ cm⁻³)", "TASK": 1.0, "LAK": 1.0}, {"member": "6.25% of the Ga sites (7.7×10²⁰ cm⁻³)", "note": "In TASK its free carriers couldn't be counted reliably.", "LAK": 1.0}, {"member": "11.1% of the Ga sites (1.4×10²¹ cm⁻³)", "note": "In TASK its own states pin the Fermi level, so its carriers are a rough estimate, which is very sensitive to its bonds and the k-mesh. In LAK it mixes so much with the band that its mass is rough.", "HSE06": 1.0, "TASK": 0.8, "LAK": 1.0}, {"member": "25% of the Ga sites (3.1×10²¹ cm⁻³)", "note": "In r²SCAN, TASK and LAK its own states pin the Fermi level, so its carriers are a rough estimate, which is very sensitive to its bonds and the k-mesh.", "TASK": 0.39, "LAK": 0.61}]}, {"quantity": "the change in the gap between the host's band edges, at the undoped lattice, in eV", "methods_and_checks": ["Plane-wave PAW calculations in VASP 6.6.1 (our patched build) of ordered supercells with the undoped lattice, on r²SCAN's structures (with rVV10 in a layered host), with no spin–orbit coupling. Our own script unfolds their bands onto the host's. None of these functionals has the carriers' dynamical screening, which narrows a real doped crystal's gap, and only the hybrid has part of their exchange. The gap's narrowing by carriers missed our check: for Si in β-Ga₂O₃ and Zn in GaAs, HSE06 gave only about 12% of that inferred from measurements, and the meta-GGAs about 5%. For 11 isovalent dopants in tetrahedral hosts and In₂O₃, HSE06's change of gap, with the lattice free, always had the measured sign, and a median error of 0.02 eV, or 18% (15 to 34% in the meta-GGAs). It missed our check on the differences between one host's dopants. The array's shape matters. For 147 dopants in two shapes of cell, scaled to one concentration, r²SCAN's change of gap differed by a median of 0.012 eV (28% of it), and for one in ten by over 0.04 eV, or more than its own size. The edges are the host's own, at 0.33 of the way from Γ to Z and at Γ, and each is the mean of any states that the dopant splits, at one k-point of the cell. Its own states, a split-off one or another valley may lie further into the gap."], "members": [{"member": "4% of the Ga sites (4.9×10²⁰ cm⁻³)", "r²SCAN": 0.043, "TASK": 0.031, "LAK": 0.047}, {"member": "6.25% of the Ga sites (7.7×10²⁰ cm⁻³)", "note": "In TASK its free carriers couldn't be counted reliably.", "r²SCAN": 0.073, "TASK": 0.05, "LAK": 0.078}, {"member": "11.1% of the Ga sites (1.4×10²¹ cm⁻³)", "note": "In TASK its own states pin the Fermi level, so its carriers are a rough estimate, which is very sensitive to its bonds and the k-mesh. In LAK it mixes so much with the band that its mass is rough.", "HSE06": 0.008, "r²SCAN": 0.146, "TASK": 0.117, "LAK": 0.155}, {"member": "25% of the Ga sites (3.1×10²¹ cm⁻³)", "note": "In r²SCAN, TASK and LAK its own states pin the Fermi level, so its carriers are a rough estimate, which is very sensitive to its bonds and the k-mesh.", "r²SCAN": 0.31, "TASK": 0.261, "LAK": 0.32}], "agreement": {"margin": 0.01, "all methods": {"on_each_member's_sign": {"agree": 3, "disagree": 0, "too_close_to_tell": 1}, "on_each_pair's_order": {"agree": 6, "disagree": 0}}, "TASK against r²SCAN": {"on_each_member's_sign": {"agree": 4, "disagree": 0}, "on_each_pair's_order": {"agree": 6, "disagree": 0}, "mean_difference": -0.0282, "mean_absolute_difference_as_percent_of_the_mean_size": 19.8, "mean_absolute_difference_in_changes_between_members_as_percent_of_their_mean_size": 13.4}, "LAK against r²SCAN": {"on_each_member's_sign": {"agree": 4, "disagree": 0}, "on_each_pair's_order": {"agree": 6, "disagree": 0}, "mean_difference": 0.007, "mean_absolute_difference_as_percent_of_the_mean_size": 4.9, "mean_absolute_difference_in_changes_between_members_as_percent_of_their_mean_size": 2.5}}}, {"quantity": "the change in the gap once the lattice is free, in eV", "methods_and_checks": ["Plane-wave PAW calculations in VASP 6.6.1 (our patched build) of ordered supercells with the undoped lattice, on r²SCAN's structures (with rVV10 in a layered host), with no spin–orbit coupling. Our own script unfolds their bands onto the host's. None of these functionals has the carriers' dynamical screening, which narrows a real doped crystal's gap, and only the hybrid has part of their exchange. The gap's narrowing by carriers missed our check: for Si in β-Ga₂O₃ and Zn in GaAs, HSE06 gave only about 12% of that inferred from measurements, and the meta-GGAs about 5%. For 11 isovalent dopants in tetrahedral hosts and In₂O₃, HSE06's change of gap, with the lattice free, always had the measured sign, and a median error of 0.02 eV, or 18% (15 to 34% in the meta-GGAs). It missed our check on the differences between one host's dopants. The array's shape matters. For 147 dopants in two shapes of cell, scaled to one concentration, r²SCAN's change of gap differed by a median of 0.012 eV (28% of it), and for one in ten by over 0.04 eV, or more than its own size. The edges are the host's own, at 0.33 of the way from Γ to Z and at Γ, and each is the mean of any states that the dopant splits, at one k-point of the cell. Its own states, a split-off one or another valley may lie further into the gap. To that is added the undoped host's change of gap, in r²SCAN, under the strain that would free the doped cell."], "members": [{"member": "4% of the Ga sites (4.9×10²⁰ cm⁻³)", "r²SCAN": 0.03, "TASK": 0.018, "LAK": 0.034}, {"member": "6.25% of the Ga sites (7.7×10²⁰ cm⁻³)", "note": "In TASK its free carriers couldn't be counted reliably.", "r²SCAN": 0.054, "TASK": 0.031, "LAK": 0.059}, {"member": "11.1% of the Ga sites (1.4×10²¹ cm⁻³)", "note": "In TASK its own states pin the Fermi level, so its carriers are a rough estimate, which is very sensitive to its bonds and the k-mesh. In LAK it mixes so much with the band that its mass is rough.", "HSE06": -0.026, "r²SCAN": 0.112, "TASK": 0.083, "LAK": 0.121}, {"member": "25% of the Ga sites (3.1×10²¹ cm⁻³)", "note": "In r²SCAN, TASK and LAK its own states pin the Fermi level, so its carriers are a rough estimate, which is very sensitive to its bonds and the k-mesh.", "r²SCAN": 0.242, "TASK": 0.194, "LAK": 0.252}], "agreement": {"margin": 0.01, "all methods": {"on_each_member's_sign": {"agree": 3, "disagree": 1}, "on_each_pair's_order": {"agree": 6, "disagree": 0}}, "TASK against r²SCAN": {"on_each_member's_sign": {"agree": 4, "disagree": 0}, "on_each_pair's_order": {"agree": 6, "disagree": 0}, "mean_difference": -0.028, "mean_absolute_difference_as_percent_of_the_mean_size": 25.6, "mean_absolute_difference_in_changes_between_members_as_percent_of_their_mean_size": 16.4}, "LAK against r²SCAN": {"on_each_member's_sign": {"agree": 4, "disagree": 0}, "on_each_pair's_order": {"agree": 6, "disagree": 0}, "mean_difference": 0.007, "mean_absolute_difference_as_percent_of_the_mean_size": 6.4, "mean_absolute_difference_in_changes_between_members_as_percent_of_their_mean_size": 3.2}}}, {"quantity": "the Fermi level's depth into the conduction band, in eV", "methods_and_checks": ["Plane-wave PAW calculations in VASP 6.6.1 (our patched build) of ordered supercells with the undoped lattice, on r²SCAN's structures (with rVV10 in a layered host), with no spin–orbit coupling. Our own script unfolds their bands onto the host's. The rise of the absorption edge, or of the Fermi level over the valence edge, missed our check: for 10 donors in oxides and GaN, HSE06's was always above the measured one, by a median of 0.24 eV, or 82%, and the meta-GGAs' by 0.23 to 0.29 eV. It had the right order in 39 of the 41 pairs of one lab's samples that differ by over 0.05 eV. Between two shapes of cell, for 120 donors and acceptors in r²SCAN, the dopant's effect on the Fermi level differed by a median of 0.006 eV (2% of its depth), and for one in ten by over 0.04 eV (9%). Its effect on the mass differed by under 4% of the mass for nine in ten."], "members": [{"member": "4% of the Ga sites (4.9×10²⁰ cm⁻³)", "r²SCAN": 0.771, "TASK": 0.703, "LAK": 0.746}, {"member": "6.25% of the Ga sites (7.7×10²⁰ cm⁻³)", "note": "In TASK its free carriers couldn't be counted reliably.", "r²SCAN": 0.965, "LAK": 0.937}, {"member": "11.1% of the Ga sites (1.4×10²¹ cm⁻³)", "note": "In TASK its own states pin the Fermi level, so its carriers are a rough estimate, which is very sensitive to its bonds and the k-mesh. In LAK it mixes so much with the band that its mass is rough.", "HSE06": 1.275, "r²SCAN": 1.227, "TASK": 1.112, "LAK": 1.19}, {"member": "25% of the Ga sites (3.1×10²¹ cm⁻³)", "note": "In r²SCAN, TASK and LAK its own states pin the Fermi level, so its carriers are a rough estimate, which is very sensitive to its bonds and the k-mesh.", "r²SCAN": 1.442, "TASK": 1.167, "LAK": 1.368}], "agreement": {"margin": 0.03, "all methods": {"on_each_member's_sign": {"agree": 4, "disagree": 0}, "on_each_pair's_order": {"agree": 6, "disagree": 0}}, "LAK against r²SCAN": {"on_each_member's_sign": {"agree": 4, "disagree": 0}, "on_each_pair's_order": {"agree": 6, "disagree": 0}, "mean_difference": -0.041, "mean_absolute_difference_as_percent_of_the_mean_size": 3.7, "mean_absolute_difference_in_changes_between_members_as_percent_of_their_mean_size": 6.9}, "TASK against r²SCAN": {"on_each_member's_sign": {"agree": 3, "disagree": 0}, "on_each_pair's_order": {"agree": 3, "disagree": 0}, "mean_difference": -0.153, "mean_absolute_difference_as_percent_of_the_mean_size": 13.3, "mean_absolute_difference_in_changes_between_members_as_percent_of_their_mean_size": 30.8}}}, {"quantity": "the electrons' optical mass, in free electron masses", "methods_and_checks": ["Plane-wave PAW calculations in VASP 6.6.1 (our patched build) of ordered supercells with the undoped lattice, on r²SCAN's structures (with rVV10 in a layered host), with no spin–orbit coupling. Our own script unfolds their bands onto the host's. The masses missed our check against measured plasma energies: for 10 pairs of host and dopant, HSE06's median error was 32%, and the meta-GGAs' 19 to 34%. In HSE06, Mo in In₂O₃ got no mass, and counts as a miss. P in Ge was within 1%, Sn in In₂O₃ about 10% too light, C in GaAs 45% too heavy, and Nb in SrTiO₃ 65% too light. Two labs' masses for Al in ZnO themselves differ by a factor of 1.8. Between two shapes of cell, for 120 donors and acceptors in r²SCAN, the dopant's effect on the Fermi level differed by a median of 0.006 eV (2% of its depth), and for one in ten by over 0.04 eV (9%). Its effect on the mass differed by under 4% of the mass for nine in ten."], "members": [{"member": "4% of the Ga sites (4.9×10²⁰ cm⁻³)", "r²SCAN": 0.36, "TASK": 0.375, "LAK": 0.366}, {"member": "6.25% of the Ga sites (7.7×10²⁰ cm⁻³)", "note": "In TASK its free carriers couldn't be counted reliably.", "r²SCAN": 0.404, "LAK": 0.409}, {"member": "11.1% of the Ga sites (1.4×10²¹ cm⁻³)", "note": "In TASK its own states pin the Fermi level, so its carriers are a rough estimate, which is very sensitive to its bonds and the k-mesh. In LAK it mixes so much with the band that its mass is rough.", "HSE06": 0.492, "r²SCAN": 0.556, "LAK": 0.592}, {"member": "25% of the Ga sites (3.1×10²¹ cm⁻³)", "note": "In r²SCAN, TASK and LAK its own states pin the Fermi level, so its carriers are a rough estimate, which is very sensitive to its bonds and the k-mesh.", "LAK": 0.628}], "agreement": {"margin": 0.05, "all methods": {"on_each_member's_sign": {"agree": 3, "disagree": 0}, "on_each_pair's_order": {"agree": 2, "disagree": 0, "too_close_to_tell": 1}}, "r²SCAN against LAK": {"on_each_member's_sign": {"agree": 3, "disagree": 0}, "on_each_pair's_order": {"agree": 2, "disagree": 0, "too_close_to_tell": 1}, "mean_difference": -0.0157, "mean_absolute_difference_as_percent_of_the_mean_size": 3.4, "mean_absolute_difference_in_changes_between_members_as_percent_of_their_mean_size": 13.7}}}, {"quantity": "the electrons' optical mass over that of the undoped host's rigid bands with as many, less one, in %", "methods_and_checks": ["Plane-wave PAW calculations in VASP 6.6.1 (our patched build) of ordered supercells with the undoped lattice, on r²SCAN's structures (with rVV10 in a layered host), with no spin–orbit coupling. Our own script unfolds their bands onto the host's. Between two shapes of cell, for 120 donors and acceptors in r²SCAN, the dopant's effect on the Fermi level differed by a median of 0.006 eV (2% of its depth), and for one in ten by over 0.04 eV (9%). Its effect on the mass differed by under 4% of the mass for nine in ten."], "members": [{"member": "4% of the Ga sites (4.9×10²⁰ cm⁻³)", "r²SCAN": 2.0, "TASK": 2.0, "LAK": 2.0}, {"member": "6.25% of the Ga sites (7.7×10²⁰ cm⁻³)", "note": "In TASK its free carriers couldn't be counted reliably.", "r²SCAN": 3.0, "LAK": 4.0}, {"member": "11.1% of the Ga sites (1.4×10²¹ cm⁻³)", "note": "In TASK its own states pin the Fermi level, so its carriers are a rough estimate, which is very sensitive to its bonds and the k-mesh. In LAK it mixes so much with the band that its mass is rough.", "HSE06": 8.0, "r²SCAN": 20.0, "LAK": 28.0}, {"member": "25% of the Ga sites (3.1×10²¹ cm⁻³)", "note": "In r²SCAN, TASK and LAK its own states pin the Fermi level, so its carriers are a rough estimate, which is very sensitive to its bonds and the k-mesh.", "LAK": 14.0}], "agreement": {"margin": 8.0, "all methods": {"on_each_member's_sign": {"agree": 0, "disagree": 0, "too_close_to_tell": 3}, "on_each_pair's_order": {"agree": 2, "disagree": 0, "too_close_to_tell": 1}}, "r²SCAN against LAK": {"on_each_member's_sign": {"agree": 1, "disagree": 0, "too_close_to_tell": 2}, "on_each_pair's_order": {"agree": 2, "disagree": 0, "too_close_to_tell": 1}, "mean_difference": -3.0, "mean_absolute_difference_as_percent_of_the_mean_size": 26.5, "mean_absolute_difference_in_changes_between_members_as_percent_of_their_mean_size": 30.8}}}, {"quantity": "the rise of the vertical absorption edge with electrons, at the undoped lattice, in eV", "methods_and_checks": ["Plane-wave PAW calculations in VASP 6.6.1 (our patched build) of ordered supercells with the undoped lattice, on r²SCAN's structures (with rVV10 in a layered host), with no spin–orbit coupling. Our own script unfolds their bands onto the host's. None of these functionals has the carriers' dynamical screening, which narrows a real doped crystal's gap, and only the hybrid has part of their exchange. The rise of the absorption edge, or of the Fermi level over the valence edge, missed our check: for 10 donors in oxides and GaN, HSE06's was always above the measured one, by a median of 0.24 eV, or 82%, and the meta-GGAs' by 0.23 to 0.29 eV. It had the right order in 39 of the 41 pairs of one lab's samples that differ by over 0.05 eV."], "members": [{"member": "4% of the Ga sites (4.9×10²⁰ cm⁻³)", "r²SCAN": 0.816, "TASK": 0.736, "LAK": 0.795}, {"member": "6.25% of the Ga sites (7.7×10²⁰ cm⁻³)", "note": "In TASK its free carriers couldn't be counted reliably.", "r²SCAN": 1.04, "LAK": 1.017}, {"member": "11.1% of the Ga sites (1.4×10²¹ cm⁻³)", "note": "In TASK its own states pin the Fermi level, so its carriers are a rough estimate, which is very sensitive to its bonds and the k-mesh. In LAK it mixes so much with the band that its mass is rough.", "HSE06": 1.291, "r²SCAN": 1.381, "TASK": 1.231, "LAK": 1.354}, {"member": "25% of the Ga sites (3.1×10²¹ cm⁻³)", "note": "In r²SCAN, TASK and LAK its own states pin the Fermi level, so its carriers are a rough estimate, which is very sensitive to its bonds and the k-mesh.", "r²SCAN": 1.772, "TASK": 1.428, "LAK": 1.703}], "agreement": {"margin": 0.03, "all methods": {"on_each_member's_sign": {"agree": 4, "disagree": 0}, "on_each_pair's_order": {"agree": 6, "disagree": 0}}, "LAK against r²SCAN": {"on_each_member's_sign": {"agree": 4, "disagree": 0}, "on_each_pair's_order": {"agree": 6, "disagree": 0}, "mean_difference": -0.035, "mean_absolute_difference_as_percent_of_the_mean_size": 2.8, "mean_absolute_difference_in_changes_between_members_as_percent_of_their_mean_size": 4.6}, "TASK against r²SCAN": {"on_each_member's_sign": {"agree": 3, "disagree": 0}, "on_each_pair's_order": {"agree": 3, "disagree": 0}, "mean_difference": -0.191, "mean_absolute_difference_as_percent_of_the_mean_size": 14.5, "mean_absolute_difference_in_changes_between_members_as_percent_of_their_mean_size": 27.6}}}, {"quantity": "the lattice's mean linear strain over the dopants' density, in Å³"}]}